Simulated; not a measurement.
{"formula": "Ba5Al5Pb", "space_group": "P-6m2", "property": "plasma frequency and Fermi velocity", "method": {"name": "r²SCAN", "program": "The DFT code and BoltzTraP2 26.3.1", "known_error": "In our tests on 28 metals, its plasma frequencies missed the measured ones by 13% in the median and were mostly too high, most of all in the magnets Fe and FeSn, at 1.7 and 2.6 times the measured."}, "notes": ["BoltzTraP2 interpolated the bands from 364 irreducible k-points. The sums over the Fermi surface are at 300 K, without spin–orbit coupling. The plasma frequency is Drude's, unscreened. All electrons are taken to have one mean free path λ, which isn't calculated. Correlations that make electrons heavier are left out."], "structure": {"cell": {"a": 6.076, "c": 11.281}, "sites": [["Ba", "1a", 0, 0, 0], ["Ba", "2h", "1/3", "2/3", 0.3286], ["Ba", "2i", "2/3", "1/3", 0.2025], ["Al", "2g", 0, 0, 0.3258], ["Al", "3k", 0.8221, 0.1779, 0.5], ["Pb", "1c", "1/3", "2/3", 0]], "relaxed_in": "r²SCAN", "starting_structure": "a calculated one from the Materials Project"}, "values": {"plasma_frequency_eV": 2.27, "rms_fermi_velocity_1e5_m_per_s": 4.86, "resistivity_times_mean_free_path_1e-16_ohm_m2": 51.4, "lowest_plasma_frequency_eV": 2.07, "highest_plasma_frequency_eV": 2.36, "resistivity_times_mean_free_path_along_best_axis_1e-16_ohm_m2": 48.4, "resistivity_times_mean_free_path_along_worst_axis_1e-16_ohm_m2": 58.7}, "ground_state": {"method": "r²SCAN", "program": "dft", "energy_above_hull_meV_per_atom": 0, "magnetic_order": "none"}, "notes_on_the_results": {"notes": ["The plasma frequency is 2.36 eV in the ab plane and 2.07 along c, with a root mean square of 2.27.", "The resistivity times λ is 48.4 × 10⁻¹⁶ Ω m² in the ab plane and 58.7 along c, with a harmonic mean of 51.4."]}, "run_times": {"this_property": ["r²SCAN single point with band energies, 4 runs (11 atoms, 196 k-points): from 25 s (bands at 30 k-points) to 92 s (bands at 364 k-points) on 4 vCPUs, summing to 3.5 min.", "r²SCAN single point with band energies, 3 runs (11 atoms, 196 k-points): from 3 s (bands at 135 k-points) to 4 s (bands at 320 k-points) on one H100 GPU, summing to 10 s.", "BoltzTraP2, band interpolation and Boltzmann transport, 4 runs (11 atoms, 6 bands): from 2 s (30 irreducible k-points) to 4 s (364 irreducible k-points) on 4 vCPUs (Intel Xeon), summing to 12 s.", "Together these used 15 vCPU-minutes and 10 s of an H100."]}}